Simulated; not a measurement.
{"formula": "YPt5Al2", "space_group": "I4/mmm", "property": "electron–phonon coupling and superconductivity", "method": {"name": "Harmonic phonons and their coupling to the electrons by linear response in PBEsol, with spin–orbit coupling, and then the isotropic Eliashberg equations, with an assumed μ* of 0.13, the conventional value (arXiv:cond-mat/9604124), which we take at the phonons' root mean square energy", "program": "dft", "known_error": "In our tests on 11 heavy superconductors it gave 0.4 to 3.4 times the measured transition temperatures, and typically 0.8 times."}, "notes": ["The mesh of phonons stands for a supercell 11 Å wide. The electrons' smearing of 0.4 eV, with which the phonons were calculated, can hide a weak charge-density wave. For the sums over the Fermi surface, the phonons and their coupling were interpolated onto a much denser mesh.", "A transition temperature of zero means that none was found down to 0.1 K.", "It's in PBEsol since we don't run r²SCAN's linear response with spin–orbit coupling."], "caution": "Some of these results are doubtful; see the notes after them.", "values": {"electron_phonon_coupling_lambda": 0.16, "lambda_by_the_element_that_moves": {"Y": 0.01, "Pt": 0.13, "Al": 0.02}, "three_lowest_branches_share_of_lambda_percent": 31, "most_strongly_coupled_share_of_the_zone_that_gives_half_of_lambda_percent": 42, "superconducting_temperature_K": 0.0, "superconducting_temperature_at_other_mu_star_K": {"0.10": 0, "0.16": 0}, "superconducting_temperature_anisotropic_K": 0.0, "sommerfeld_coefficient_with_phonon_enhancement_mJ_per_K2_per_mol_of_formula_units": 4.4, "states_of_both_spins_at_fermi_level_per_eV_per_atom": 0.2, "plasma_energy_eV": 3.8, "root_mean_square_fermi_speed_1e6_m_per_s": 0.65, "coupling_weighted_logarithmic_mean_phonon_energy_meV": 12, "coupling_weighted_root_mean_square_phonon_energy_meV": 17, "lambda_times_mean_square_phonon_energy_meV2": 46, "phonon_energy_below_which_half_of_lambda_lies_meV": 12, "highest_phonon_energy_meV": 48}, "structure": {"cell": {"a": 4.092, "c": 15.086}, "sites": [["Y", "2a", 0, 0, 0], ["Pt", "2b", 0, 0, 0.5], ["Pt", "8g", 0, 0.5, 0.1443], ["Al", "4e", 0, 0, 0.2522]], "relaxed_in": "r²SCAN", "starting_structure": "a calculated one from the Materials Cloud three-dimensional crystals database, as copied in the data set Massive Atomic Diversity"}, "ground_state": {"method": "r²SCAN", "program": "dft", "energy_above_hull_meV_per_atom": 0, "magnetic_order": "none"}, "notes_on_the_results": {"notes": ["The values aren't for the structure given, but for the one to which it relaxes again in PBEsol without spin–orbit coupling, where its volume is 1.7% smaller.", "With an eighth of the points on the mesh for the Fermi surface, λ comes out within 1%. The full mesh's density of states is within 3% of the converged one. The phonons' own mesh wasn't refined. The phonons were calculated directly at none of the wavevectors that would double the primitive cell, so an instability there could be missed."]}, "run_times": {"this_property": ["PBEsol single point, 2 runs (8 atoms): 5 s (64 k-points) and 7 s (800 k-points) on 4 vCPUs (AMD EPYC).", "PBEsol relaxation (8 atoms, 400 k-points, 5 steps): 11 s on 4 vCPUs (AMD EPYC).", "PBEsol+SOC DFPT electron–phonon coupling with its ground state, Boltzmann resistivity and Eliashberg equations (8 atoms, 243 k-points, 9-point q-mesh, 4,608-point fine k- and q-mesh): 68 min on 60 vCPUs (Intel Xeon).", "Together these used 69 vCPU-hours."]}}